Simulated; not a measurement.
{"formula": "AsP5", "space_group": "Cm", "property": "electronic permittivity and Born charges", "method": {"name": "HSE06 perturbation theory, with the ions held, on the structure from r²SCAN+rVV10", "program": "dft", "known_error": "In our tests of HSE06 on 19 crystals without moments, the electronic permittivity was typically 2% from the measured one, and at worst 35% too low."}, "notes": ["The indices and the reflectance, at normal incidence, hold well below the gap and above the vibrations, and the polarisability is by Clausius and Mossotti's relation. A single permittivity is a mean over directions, and the single index and the reflectance follow from the mean electronic permittivity. The principal indices are listed lowest first, and the birefringence is their spread.", "Tensors have x along a and y in the plane of a and b, and a Born tensor is that of the atom at its site's listed position, with a row for each direction of the field. An element's sites are numbered in the structure's order.", "The structure's stability wasn't tested in HSE06."], "caution": "Some of these results are doubtful; see the notes after them.", "values": {"electronic_permittivity": 10.6, "refractive_index": 3.26, "principal_refractive_indices": [2.807, 3.432, 3.491], "birefringence": 0.683, "reflectance_below_the_gap": 0.281, "electronic_polarisability_Å3_per_formula_unit": 22.6, "electronic_permittivity_tensor": [[8.19, 0, 1.12], [0, 11.8, 0], [1.12, 0, 11.9]], "born_charges_e": [{"site": "As", "mean": 0.69, "tensor": [[0.8, 0, -0.05], [0, 0.54, 0], [0.5, 0, 0.74]]}, {"site": "P1", "mean": 0.13, "tensor": [[0.43, 0, 0.09], [0, -0.04, 0], [0.38, 0, 0]]}, {"site": "P2", "mean": -0.28, "tensor": [[-0.29, 0, -0.33], [0, -0.15, 0], [-0.48, 0, -0.39]]}, {"site": "P3", "mean": -0.38, "tensor": [[-0.48, 0, 0.31], [0, -0.37, 0], [0.32, 0, -0.28]]}, {"site": "P4", "mean": -0.09, "tensor": [[-0.24, 0, 0.06], [0, 0, 0], [-0.2, 0, -0.02]]}, {"site": "P5", "mean": -0.09, "tensor": [[-0.23, 0, -0.08], [0, 0.02, 0], [-0.53, 0, -0.06]]}]}, "structure": {"cell": {"a": 10.765, "b": 3.351, "c": 8.118, "beta": 121.87}, "sites": [["As", "2a", 0, 0, 0], ["P", "2a", 0.0369, 0, 0.4886], ["P", "2a", 0.2589, 0, 0.1387], ["P", "2a", 0.4263, 0, 0.7675], ["P", "2a", 0.6025, 0, 0.701], ["P", "2a", 0.7919, 0, 0.3449]], "relaxed_in": "r²SCAN+rVV10", "starting_structure": "a calculated one from the Alexandria database"}, "ground_state": {"method": "r²SCAN+rVV10", "program": "dft", "energy_above_hull_meV_per_atom": 30, "magnetic_order": "none"}, "notes_on_the_results": {"notes": ["Those differ slightly, which adds to the error of any difference between the runs, and can by itself fail a check.", "The field's first k-mesh was too coarse, so HSE06's response is from a finer one.", "Light that passes straight through the layers has indices of 3.432 and 3.478, which differ by 0.046.", "Where the gap without exact exchange is narrow or closed, as it is here, HSE06's electronic permittivity can be far off.", "The remaining notes are on the crystal's structure and ground state.", "In r²SCAN+rVV10, a gap as narrow as this crystal's is often half the real one, or less."]}, "run_times": {"this_property": ["HSE06 single point (6 atoms, 81 k-points): 19 s on 16 vCPUs (Intel Xeon).", "HSE06 DFPT permittivity and Born charges with their ground state (6 atoms, 81 k-points): 7.5 min on 16 vCPUs (AMD EPYC).", "HSE06 DFPT permittivity and Born charges with their ground state (6 atoms, 288 k-points, further k-points of its own for the field's response): 2.8 min on 32 vCPUs (Intel Xeon).", "Together these used 3.6 vCPU-hours."]}}